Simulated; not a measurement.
{"formula": "AlTiV2O6", "space_group": "R3", "property": "surface energy and band edges", "of": {"face": "(0 0 0 1)", "terminations": ["Al, with 3 O at 0.88 Å beneath it as cut", "V, with 3 O at 0.87 Å beneath it as cut"]}, "method": {"name": "r²SCAN+U (U = 1.4 eV on Ti and 1 eV on V) on a slab", "program": "dft"}, "notes": ["The cut breaks 13.9 Al–O (2.02 Å) and 13.9 V–O (2.03 Å) bonds per nm², for the two new faces together.", "The slab's two sides differ, so its energy and stress are their means, and any pair of numbers is in the order of the terminations.", "In the slab's middle, the orbitals that have a U started from the crystal's own filling. Near its faces they went on from a thinner slab's, which had started from that too. The free atoms were slightly shaken. The outer ions' other fillings weren't searched, and one may lie lower.", "The slab is bare and stoichiometric. A learned potential (PET-OMat) chose its cut and starting positions, from which r²SCAN+U relaxed it, with its middle held.", "The remaining notes are on the crystal's structure and ground state.", "In our tests on oxides, the gap in r²SCAN with a U missed measured ones by 0.5 eV on average, and was about as often too wide as too narrow.", "r²SCAN+U can choose the wrong magnetic order, or give one to a crystal that really has none."], "caution": "Some of these results are doubtful; see the notes after them.", "structure": {"cell": {"a": 4.993, "c": 13.724}, "sites": [["Al", "3a", 0, 0, 0], ["Ti", "3a", 0, 0, 0.4981], ["V", "3a", 0, 0, 0.2028], ["V", "3a", 0, 0, 0.7001], ["O", "9b", 0.0129, 0.3776, 0.2695], ["O", "9b", 0.0207, 0.6492, 0.7636]], "relaxed_in": "r²SCAN+U (U = 1.4 eV on Ti and 1 eV on V)", "starting_structure": "a calculated one from the Alexandria database", "slab": {"atoms": 60, "thickness_A": 27.4, "surface_cell": {"a": 4.99, "b": 4.99, "gamma": 120.0}}}, "values": {"mean_surface_energy_J_per_m2": null, "ionisation_energy_eV": null, "electron_affinity_eV": null}, "ground_state": {"method": "r²SCAN+U", "program": "dft", "energy_above_hull_meV_per_atom": 46, "magnetic_order": "antiferromagnetic"}, "notes_on_the_results": {"notes": ["Those differ slightly, which adds to the error of any difference between the runs, and can by itself fail a check.", "The slab, or the cell that it's set against, may not have kept the crystal's state of spins and orbitals, since the slab has under a quarter of that cell's gap. So its figures are unreliable, and none is given as a value."], "on_the_method": {"known_error": "None applies, since it gives no value."}}, "run_times": {"this_property": ["The learned potential PET-OMat, first guess at the structure, which DFT may not use (20 atoms): 10 s on 4 vCPUs (Intel Xeon).", "The learned potential PET-OMat, screening and relaxations of candidate slabs, 5 runs: from 54 s (at most 96 atoms, 1 face) to 8.2 min (at most 200 atoms, 8 faces) on 16 vCPUs (AMD EPYC), summing to 16 min.", "r²SCAN+U single point, 29 runs (spin-polarised): from 21 s (20 atoms, 180 k-points) to 46 min (60 atoms, 121 k-points, cell with vacuum) on 16 vCPUs, summing to 4.3 h.", "r²SCAN+U single point, with its SCF unconverged, 3 runs (spin-polarised, cell with vacuum): from 56 min (120 atoms, 12 k-points) to 3.0 h (100 atoms, 55 k-points) on 32 vCPUs, summing to 5.0 h.", "r²SCAN+U single point, out of memory, 3 runs (spin-polarised, cell with vacuum): from 13 s (120 atoms, 44 k-points) to 22 s (100 atoms, 55 k-points) on 32 vCPUs, summing to 51 s.", "r²SCAN+U single point, 3 runs (spin-polarised, cell with vacuum): from 30 min (120 atoms, 12 k-points) to 2.1 h (100 atoms, 55 k-points) on 32 vCPUs, summing to 3.3 h.", "r²SCAN+U single point (60 atoms, 36 k-points, spin-polarised, cell with vacuum): 24 min on 16 vCPUs (Intel Xeon).", "r²SCAN+U relaxation in a fixed cell, 15 runs (spin-polarised): from 54 s (20 atoms, 162 k-points, 6 steps) to 31 min (120 atoms, 10 k-points, cell with vacuum, 18 steps) on 16 vCPUs, summing to 2.5 h.", "r²SCAN+U relaxation in a fixed cell (40 atoms, 25 k-points, spin-polarised, cell with vacuum, 7 steps): 21 min on 16 vCPUs (Intel Xeon).", "HSE06 single point with band energies (20 atoms, 49 k-points, bands at 1 k-point, spin-polarised): 38 s on 16 vCPUs (Intel Xeon).", "r²SCAN+U single point with band energies (20 atoms, 49 k-points, bands at 1 k-point, spin-polarised): 27 s on 4 vCPUs (Intel Xeon).", "r²SCAN+U single point with band energies, 2 runs (spin-polarised): 9 s (20 atoms, 108 k-points, bands at 1 k-point) and 13 min (120 atoms, 12 k-points, bands at 22 k-points, cell with vacuum) on 16 vCPUs (Intel Xeon).", "HSE06 single point (40 atoms, 25 k-points, spin-polarised, cell with vacuum): 18 h on 16 vCPUs (Intel Xeon).", "HSE06 single point (80 atoms, 8 k-points, spin-polarised, cell with vacuum): 3.2 h on 32 vCPUs (Intel Xeon).", "HSE06 single point, unfinished (60 atoms, 15 k-points, spin-polarised, cell with vacuum): 10 h on 16 vCPUs (Intel Xeon).", "Together these used 939 vCPU-hours.", "These runs were for 7 cuts of its faces together."]}}